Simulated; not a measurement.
{"formula": "MnAl(HPO4)2(OH)·6H2O", "space_group": "P-1", "property": "effective masses", "method": {"name": "r²SCAN+U+rVV10 without spin–orbit coupling or phonons, as the bare bands' conductivity masses, averaged over each edge's carriers at 300 K", "program": "The DFT code and BoltzTraP2 26.3.1"}, "notes": ["A carrier's mass is the harmonic mean over directions.", "The distance to the next band is the least at one k-point, among the states within 0.1 eV of the edge.", "A density-of-states mass is that of one band with both spins which would hold as many carriers.", "The moments are held in their order, which a real crystal may have lost at 300 K. Another order, even of nearly the same energy, can halve or double a heavy mass.", "Values are capped at 50 mₑ. A heavier mass is only rough, and the interpolation's noise can make it far too light.", "These masses can depend strongly on the U, and with the same U two codes differed by a quarter in one of our tests. Real carriers in such a crystal may hop as small polarons, which are left out.", "The remaining notes are on the crystal's structure and ground state.", "In our tests on oxides of divalent Mn or Ni, the gap in r²SCAN with a U was mostly too narrow, by up to 1.8 eV.", "r²SCAN+U+rVV10 can choose the wrong magnetic order, or give one to a crystal that really has none."], "caution": "Some of these results are doubtful; see the notes after them.", "values": {"electron_mass_mₑ": 0.53, "electron_masses_by_direction_mₑ": {"at 12° from c": 0.51, "at 23° from b": 0.52, "at 11° from the normal to the bc plane": 0.54}, "electron_mass_within_layers_mₑ": 0.53, "electron_density_of_states_mass_mₑ": 0.33, "effective_density_of_conduction_states_at_300_K_per_cm3": 4.7e+18, "conduction_bottom_at": "Γ", "distance_to_the_next_conduction_band_of_its_spin_eV": 1.67, "distance_to_the_conduction_bottom_of_the_other_spin_eV": 0.13, "hole_mass_mₑ": "over 50", "hole_masses_by_direction_mₑ": {"at 15° from a": "over 50", "at 17° from the normal to the ac plane": "over 50", "at 7° from the normal to the ab plane": "over 50"}, "hole_mass_within_layers_mₑ": "over 50", "hole_density_of_states_mass_mₑ": 11, "effective_density_of_valence_states_at_300_K_per_cm3": 9.8e+20, "valence_top_at": "Γ", "distance_to_the_next_valence_band_of_its_spin_eV": 0.0, "distance_to_the_valence_top_of_the_other_spin_eV": 1.45}, "structure": {"cell": {"a": 6.838, "b": 9.254, "c": 9.859, "alpha": 100.1, "beta": 107.42, "gamma": 97.49}, "sites": [["Mn", "2i", 0.1936, 0.7881, 0.4518], ["Al", "1a", 0, 0, 0], ["Al", "1d", 0.5, 0, 0], ["H", "2i", 0.01, 0.1581, 0.315], ["H", "2i", 0.0294, 0.4812, 0.3133], ["H", "2i", 0.0446, 0.4046, 0.1122], ["H", "2i", 0.1633, 0.532, 0.9091], ["H", "2i", 0.1835, 0.4944, 0.4728], ["H", "2i", 0.1755, 0.8074, 0.1843], ["H", "2i", 0.1956, 0.8116, 0.951], ["H", "2i", 0.218, 0.0886, 0.5721], ["H", "2i", 0.2193, 0.8199, 0.7285], ["H", "2i", 0.2772, 0.3484, 0.6303], ["H", "2i", 0.3475, 0.0916, 0.4628], ["H", "2i", 0.3768, 0.3927, 0.0337], ["H", "2i", 0.4157, 0.8287, 0.2402], ["H", "2i", 0.4172, 0.351, 0.5283], ["H", "2i", 0.4658, 0.4639, 0.2899], ["P", "2i", 0.2292, 0.2102, 0.8443], ["P", "2i", 0.3844, 0.2161, 0.2433], ["O", "2i", 0.0687, 0.158, 0.9131], ["O", "2i", 0.0916, 0.6099, 0.8758], ["O", "2i", 0.0933, 0.8067, 0.644], ["O", "2i", 0.1132, 0.5516, 0.4048], ["O", "2i", 0.1306, 0.2183, 0.686], ["O", "2i", 0.1655, 0.1214, 0.191], ["O", "2i", 0.2282, 0.9203, 0.9826], ["O", "2i", 0.276, 0.0268, 0.5087], ["O", "2i", 0.2911, 0.7839, 0.2583], ["O", "2i", 0.3276, 0.382, 0.9274], ["O", "2i", 0.361, 0.4154, 0.5923], ["O", "2i", 0.3576, 0.3785, 0.2147], ["O", "2i", 0.402, 0.1205, 0.8613], ["O", "2i", 0.4817, 0.8413, 0.8448], ["O", "2i", 0.4922, 0.233, 0.4069]], "relaxed_in": "r²SCAN+U+rVV10 (U = 1.7 eV on Mn)", "starting_structure": "a calculated one from the Open Quantum Materials Database"}, "ground_state": {"method": "r²SCAN+U+rVV10", "program": "dft", "energy_above_hull_meV_per_atom": 5, "magnetic_order": "ferromagnetic", "kind_of_order_is_decided_in_this_method": false}, "notes_on_the_results": {"notes": ["Holes, whose edge lies at Γ: 57 mₑ at 15° from a, 74 at 17° from the normal to the ac plane and 380 at 7° from the normal to the ab plane, with a harmonic mean of 89. Within the layers the mass runs from 58 mₑ at 3° from a to 360 at 13° from the normal to the ab plane, with a harmonic mean of 100. Their density-of-states mass, that of one band with both spins which would hold as many carriers as all their valleys do, is 11.5 mₑ. At the edge's own wavevector, the next band of its spin lies 0.08 eV lower. Among the states within 0.1 eV of the edge, that vertical distance falls to zero. The other spin's edge lies about 1.45 eV lower.", "The remaining notes are on the crystal's structure and ground state.", "The magnetic order is undecided, since the lowest states are too close to rank with confidence.", "The gap depends on the order: in r²SCAN+U+rVV10 and on the same k-points, another state, with opposed spins and no net moment, has a gap that is 0.10 eV wider."], "on_the_method": {"known_error": "We have no test on magnets or on bands as narrow as its holes', whose masses depend strongly on the functional and the U, and whose real carriers often hop as small polarons."}}, "run_times": {"this_property": ["r²SCAN+U+rVV10 single point with band energies, 7 runs (68 atoms, 72 k-points, spin-polarised): from 1.7 min (bands at 50 k-points) to 3.0 min (bands at 160 k-points) on 16 vCPUs (AMD EPYC), summing to 18 min.", "BoltzTraP2, band interpolation and Boltzmann transport (68 atoms, 6 bands, 438 irreducible k-points): 4 s on 4 vCPUs (Intel Xeon).", "Together these used 4.8 vCPU-hours."]}}